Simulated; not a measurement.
{"formula": "Na2HoPuTe4", "space_group": "P2/m", "property": "magnetic ground state among collinear orders", "method": {"name": "r²SCAN+rVV10", "program": "our DFT code", "known_error": "On compounds of Ce, Yb and the actinides in our tests, it told rightly whether a magnet has a net moment or is an antiferromagnet in 29 of 41, and gave moments to 30 of 43 that have no magnetic order."}, "notes": ["The moments are spins alone, and a site's is that within a sphere whose radius is about 0.4 of its atom's shortest bond.", "Ho is calculated as trivalent, with its 4f electrons held in the core, so their moment and levels are left out. Its PAW file is pslibrary's, regenerated with an added f projector that was set by agreement with VASP.", "A partly filled 5f shell has several states in r²SCAN, and a calculation can end in one that is up to 0.1 eV per atom above the lowest, with another gap and another ranking of the magnetic orders.", "The moments on plutonium are the spins alone, without the orbital moment, which opposes the spin and is usually as large or larger. The real moments on plutonium, and their order, may be quite different, or they may vanish. With five 5f electrons plutonium's real moment is about 1 μB at most, and with six it is zero, so a larger spin here doesn't mean a larger real moment.", "Spin–orbit coupling, which is left out, splits the 5f bands of plutonium, and may change the band gap markedly.", "With moments on an open 5f shell, the gap in r²SCAN+rVV10 was typically one to two thirds of HSE06's in our tests, both without spin–orbit coupling, which may narrow them."], "caution": "Some of these results are doubtful; see the notes after them.", "structure": {"cell": {"a": 7.725, "b": 4.429, "c": 7.812, "beta": 109.07}, "sites": [["Na", "1a", 0, 0, 0], ["Na", "1e", 0.5, 0.5, 0], ["Ho", "1f", 0, 0.5, 0.5], ["Pu", "1g", 0.5, 0, 0.5], ["Te", "2m", 0.2387, 0, 0.7354], ["Te", "2n", 0.2474, 0.5, 0.262]], "relaxed_in": "r²SCAN+rVV10", "starting_structure": "a calculated one from the Alexandria database"}, "values": {"magnetic_order_without_4f_moments": "antiferromagnetic", "kind_of_order_is_decided_in_this_method": true, "net_moment_without_4f_moments_μB_per_formula_unit": 0.0, "site_moments_without_4f_moments_μB": {"Pu": [4.95, -4.95]}, "list_of_orders": [{"order": "the ground state's order (spins opposed in all of the Pu–Pu pairs at 4.46 Å, all at 7.67 Å and all at 7.82 Å)", "energy_meV_per_magnetic_atom": -3.6}, {"order": "spins opposed in all of the Pu–Pu pairs at 4.46 Å, half at 7.67 Å and all at 7.82 Å", "energy_meV_per_magnetic_atom": -2.8}, {"order": "spins opposed in all of the Pu–Pu pairs at 4.46 Å, all at 7.67 Å and none at 7.82 Å", "energy_meV_per_magnetic_atom": -2.7}, {"order": "spins opposed in all of the Pu–Pu pairs at 4.46 Å, all at 7.67 Å and half at 7.82 Å", "energy_meV_per_magnetic_atom": -2.6}, {"order": "parallel spins", "energy_meV_per_magnetic_atom": 0}]}, "ground_state": {"method": "r²SCAN+rVV10", "program": "our DFT code", "energy_above_hull_meV_per_atom": 1}, "notes_on_the_results": {"notes": ["By their coarse meshes of k-points, the list's energies can be several meV off.", "Spins are opposed in all of the Pu–Pu pairs at 4.43 Å. The spins form alternating (1 1 −1) layers, 3.6 Å apart.", "This is the lowest state found from 11 collinear starts. The list's distances and energies, per Pu, are from rougher runs with fewer k-points, on the structure relaxed from parallel spins. With the two compared states relaxed and with the full k-points, this state lies 5.9 meV per Pu below parallel spins. The list leaves out further states, from −2.5 up.", "A further run with spin–orbit coupling gave no result, since in it the electrons did not reach self-consistency."]}}